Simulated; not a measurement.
{"formula": "LiYbW2O8", "space_group": "P2/c", "property": "effective masses", "method": {"name": "r²SCAN without spin–orbit coupling or phonons, as the bare bands' conductivity masses, averaged over each edge's carriers at 300 K", "program": "The DFT code and BoltzTraP2 26.3.1"}, "notes": ["A carrier's mass is the harmonic mean over directions.", "The distance to the next band is the least at one k-point, among the states within 0.1 eV of the edge.", "The masses are averaged over magnetic domains.", "Spin–orbit coupling on its heavy atoms can change the masses markedly.", "The moments are held in their order, which a real crystal may have lost at 300 K. Another order, even of nearly the same energy, can halve or double a heavy mass.", "Values are capped at 50 mₑ. A heavier mass is only rough, and the interpolation's noise can make it far too light.", "The remaining notes are on the crystal's structure and ground state.", "r²SCAN binds trivalent Yb too weakly, by about 0.6 eV for each Yb atom beyond its usual error, and divalent YbCl₂ by 0.4, in our tests against measurement. It also puts Yb's filled 4f levels too high, which narrows the gap of a compound of divalent Yb or closes it.", "Beside the open 4f shell of trivalent Ce, Eu or Yb, the gap in r²SCAN usually opens at the 4f levels, and was 4 to 8 times too narrow in our tests on five oxides.", "With spin–orbit coupling a gap in r²SCAN is usually too narrow, so it needn't be nearer the real one than the gap without.", "r²SCAN can choose the wrong magnetic order, or give one to a crystal that really has none."], "caution": "Some of these results are doubtful; see the notes after them.", "structure": {"cell": {"a": 4.964, "b": 5.864, "c": 10.837, "beta": 114.72}, "sites": [["Li", "2e", 0, 0.2309, 0.25], ["Yb", "2f", 0.5, 0.8161, 0.25], ["W", "4g", 0.2654, 0.32, 0.0159], ["O", "4g", 0.1552, 0.3935, 0.5976], ["O", "4g", 0.2266, 0.1261, 0.1336], ["O", "4g", 0.2822, 0.1356, 0.8877], ["O", "4g", 0.3466, 0.4071, 0.3881]], "relaxed_in": "r²SCAN", "starting_structure": "a calculated one from the Materials Project"}, "values": {"electron_mass_mₑ": 42, "electron_masses_by_direction_mₑ": {"along c": 19, "along b": "over 50", "normal to the bc plane": "over 50"}, "electron_density_of_states_mass_mₑ": 22, "effective_density_of_conduction_states_at_300_K_per_cm3": 2.5e+21, "distance_to_the_next_conduction_band_of_its_spin_eV": 0.0, "hole_mass_mₑ": 14, "hole_masses_by_direction_mₑ": {"along c": 7.7, "along b": 22, "normal to the bc plane": 28}, "hole_density_of_states_mass_mₑ": 8.5, "effective_density_of_valence_states_at_300_K_per_cm3": 6.2e+20, "distance_to_the_next_valence_band_of_its_spin_eV": 0.0}, "ground_state": {"method": "r²SCAN", "program": "dft", "energy_above_hull_meV_per_atom": 0, "magnetic_order": "antiferromagnetic", "kind_of_order_is_decided_in_this_method": false}, "notes_on_the_results": {"notes": ["Electrons: 18.9 mₑ along c, 62 along b and 300 normal to the bc plane, with a harmonic mean of 41.6. Their density-of-states mass, with all bands and valleys, is 21.7 mₑ. At the edge's own wavevector, the next band of its spin lies 0.09 eV higher. Among the states within 0.1 eV of the edge, that vertical distance falls to zero.", "The gap of these bands, 0.96 eV, is well under HSE06's, 4.63, so their edges may be other states than the real ones, or have other shapes.", "The magnetic cell is twice as large as the crystal's primitive cell. That folds the bands, so the next band can be the same one, brought from another wavevector.", "The remaining notes are on the crystal's structure and ground state.", "The magnetic order is undecided, since the states that were compared may fill their orbitals differently.", "In its magnetic order, a distortion strains the crystal by up to 0.6% and shifts atoms by up to 0.03 Å, which is averaged out in the structure that is given.", "The ground state's band edges weren't searched for again with spin–orbit coupling, so its gap with that may be too wide."], "on_the_method": {"known_error": "We have no test on magnets or on bands as narrow as its electrons' and holes', whose masses depend strongly on the functional, and whose real carriers often hop as small polarons."}}, "run_times": {"this_property": ["r²SCAN single point with band energies, 8 runs (48 atoms, 64 k-points, spin-polarised): from 3.2 min (bands at 7 k-points) to 16 min (bands at 160 k-points) on 16 vCPUs (AMD EPYC), summing to 78 min.", "BoltzTraP2, band interpolation and Boltzmann transport (48 atoms, 24 bands, 247 irreducible k-points): 11 s on 4 vCPUs (AMD EPYC).", "Together these used 21 vCPU-hours."]}}